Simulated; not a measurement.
{"series": "Ti(N(CH3)2)3(Cp)* → Ti(N(CH3)2)2(Cp)* + N(CH3)2* (Cp is cyclopentadienyl, C5H5) on C54-TiSi₂(111)", "what_changes": "the layer that covers the face", "about": "These values are gathered from the members' own records, and the series may have further members that aren't given here. A pair of members is compared in the methods that have both. The methods disagree on it if two put it in opposite orders, each by more than any stated margin, and it's otherwise too close to tell if one is within that margin. Signs are counted likewise. A percentage is null where the mean size is within the margin. Agreement between methods doesn't show that they're right.", "quantities": [{"quantity": "the top above the free molecule, in eV", "methods_and_checks": ["Plane-wave PAW DFT. rev-vdW-DF2 made the structures and vibrations, from starts that learned potentials proposed, and r²SCAN+rVV10, optB88-vdW and RPBE are single points on those structures. optB88-vdW is close kin to rev-vdW-DF2, so their agreement shows little. RPBE has no dispersion, so it binds large fragments too weakly, to the slab and to each other. A star marks what is adsorbed. Energies are electronic, with no zero-point energy unless they say so. PET-MAD ran with D3 dispersion. A covered cell keeps its whole layer, and no barrier to getting through that is counted. Against 15 barriers of small molecules on Ru, Rh, Ir and NiAl, derived from measurements (three are those of functionals that match molecular beams, one of them RPBE), the mean absolute error was 0.41 eV (46% of the mean size) in rev-vdW-DF2, 0.50 (55%) in r²SCAN+rVV10, 0.35 (39%) in optB88-vdW and 0.16 (18%) in RPBE. On average rev-vdW-DF2 put the 7 from the gas 0.56 eV (77%) too low, the 5 splittings on the surface 0.29 eV (31%) too low and the 3 recombinations 0.28 eV (22%) too high. In rev-vdW-DF2, 29 differences between them of over 0.2 eV (0.87 on average) were 58% off, and 86% had the right sign. So rev-vdW-DF2 missed our pass mark (0.2 eV and 25%, with differences under 50% off and 85% right in sign). RPBE met it. Trends between faces are barely tested. No measured case had a halogen, a precursor or a large ligand, or was on Mo or a silicide. That check is of clean faces. Among spectators only two values were checked, water's binding among O on Ru and CO's barrier to burning among O on Rh (with 0.44 of a layer, against the measured 0.5), and the mean absolute error was 0.18 eV (20% of the mean size) in rev-vdW-DF2, 0.33 (37%) in r²SCAN+rVV10, 0.18 (21%) in optB88-vdW and 0.27 (30%) in RPBE. These are too few for a pass."], "members": [{"member": "none", "rev-vdW-DF2": -0.51, "r²SCAN+rVV10": -0.55, "optB88-vdW": -0.62, "RPBE": 1.12}, {"member": "(Cp)*, 5 in the cell, or 2.8 a nm² (Cp is cyclopentadienyl, C5H5)", "rev-vdW-DF2": 0.71, "r²SCAN+rVV10": 0.59, "optB88-vdW": 0.38, "RPBE": 2.67}, {"member": "N(CH3)2*, 6 in the cell, or 3.3 a nm²", "rev-vdW-DF2": 1.2, "r²SCAN+rVV10": 1.13, "optB88-vdW": 0.83, "RPBE": 2.95}, {"member": "I*, 8 in the cell, or 4.4 a nm²", "note": "Its own record lists doubts. ", "rev-vdW-DF2": 0.36, "r²SCAN+rVV10": 0.45, "optB88-vdW": 0.04, "RPBE": 2.64}, {"member": "CH3*, 14 in the cell, or 7.7 a nm²", "note": "Its own record lists doubts. ", "rev-vdW-DF2": 1.54, "r²SCAN+rVV10": 1.36, "optB88-vdW": 1.33, "RPBE": 3.92}, {"member": "Cl*, 16 in the cell, or 8.8 a nm²", "note": "Its own record lists doubts. ", "r²SCAN+rVV10": 0.07, "optB88-vdW": -0.04, "RPBE": 2.87}, {"member": "Si*, 16 in the cell, or 8.8 a nm²", "note": "Its own record lists doubts.", "r²SCAN+rVV10": -1.03, "optB88-vdW": -1.1, "RPBE": 1.0}, {"member": "H*, 24 in the cell, or 13.2 a nm²", "note": "Its own record lists doubts. ", "r²SCAN+rVV10": -0.07, "optB88-vdW": -0.38, "RPBE": 1.11}, {"member": "Ti*, 32 in the cell, or 17.6 a nm²", "note": "Its own record lists doubts.", "rev-vdW-DF2": -3.04, "r²SCAN+rVV10": -3.14, "optB88-vdW": -3.0, "RPBE": -0.24}]}]}